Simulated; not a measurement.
{"formula": "C7NBrF4", "space_group": "Pna2_1", "property": "Bader charges", "method": {"name": "r²SCAN+rVV10, with Bader's analysis of the density", "program": "our DFT code", "known_error": "In our tests on over 100 crystals, our DFT code's and VASP's mean charges of an element differed by 0.01 e in the median, and by about 0.3 e at most, in perchlorates, where our DFT code's match a calculation with all the electrons."}, "notes": ["Sites are numbered by element in the order of the structure's list, and are given only where an element's atoms differ by 0.05 e or more.", "A Bader charge is not an oxidation state: in a salt it's usually smaller, and in an alloy it also counts how the atoms share the space.", "Our own script averages the atoms' charges, and gives any maximum of the density on a bond between two like atoms of a non-metal or metalloid to those atoms.", "The remaining notes are on the crystal's structure and ground state.", "In a crystal of molecules, the gap in r²SCAN+rVV10 was typically 35 to 45% narrower than by G₀W₀ in our tests."], "values": {"mean_charges_e": {"C": 0.55, "N": -1.23, "Br": 0.1, "F": -0.67}, "charges_of_unlike_sites_e": {"C1": 0.66, "C2": 0.66, "C3": 0.0, "C4": 0.18, "C5": 0.98, "C6": 0.68, "C7": 0.66}, "mean_basin_volumes_Å3": {"C": 8.7, "N": 21.2, "Br": 32.4, "F": 15.2}}, "structure": {"cell": {"a": 14.193, "b": 8.222, "c": 6.024}, "sites": [["C", "4a", 0.0795, 0.23, 0], ["C", "4a", 0.0908, 0.3673, 0.1299], ["C", "4a", 0.113, 0.0801, 0.0721], ["C", "4a", 0.1336, 0.3574, 0.3385], ["C", "4a", 0.1417, 0.4968, 0.4743], ["C", "4a", 0.1562, 0.0693, 0.2788], ["C", "4a", 0.1665, 0.206, 0.4098], ["N", "4a", 0.1461, 0.6102, 0.5872], ["Br", "4a", 0.1062, 0.8974, 0.8896], ["F", "4a", 0.0366, 0.2438, 0.8047], ["F", "4a", 0.0612, 0.5101, 0.0552], ["F", "4a", 0.1904, 0.9288, 0.3508], ["F", "4a", 0.2101, 0.193, 0.6038]], "relaxed_in": "r²SCAN+rVV10", "starting_structure": "a measured one from the Crystallography Open Database"}, "ground_state": {"method": "r²SCAN+rVV10", "program": "our DFT code", "energy_above_hull_meV_per_atom": 343, "magnetic_order": "none"}, "notes_on_the_results": {"notes": ["The remaining notes are on the crystal's structure and ground state.", "Its volume ends 6% smaller than in the measured structure from which it began. The calculation leaves out thermal and zero-point expansion."]}, "run_times": {"this_property": ["Our DFT code, r²SCAN+rVV10 single point with Bader charges (52 atoms, 60 k-points): 52 s on 16 vCPUs (Intel Xeon)."]}}